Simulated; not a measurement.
{"formula": "KAgTiBr6", "space_group": "P-31c", "property": "band gap", "method": {"name": "HSE06, without phonons or spin–orbit coupling, but for the values that name the coupling", "program": "dft", "known_error": "In our tests on nine compounds of Cu with an early transition metal, HSE06 was usually too wide, by 0.3 eV on average, and in two such oxides of Ag it was within 0.25."}, "notes": ["Coordinates of k are in the reciprocal axes of the conventional cell."], "values": {"band_gap_eV": 2.08, "gap_type": "direct", "valence_top_at": "Γ", "conduction_bottom_at": "Γ", "least_direct_gap_eV": 2.08, "band_gap_with_spin_orbit_eV": 2.05}, "structure": {"cell": {"a": 7.085, "c": 13.074}, "sites": [["K", "2b", 0, 0, 0], ["Ag", "2c", "1/3", "2/3", 0.25], ["Ti", "2d", "2/3", "1/3", 0.25], ["Br", "12i", 0.0339, 0.3906, 0.6374]], "relaxed_in": "r²SCAN+rVV10", "starting_structure": "a calculated one from the Alexandria database"}, "ground_state": {"method": "r²SCAN+rVV10", "program": "dft", "energy_above_hull_meV_per_atom": 57, "band_gap_eV": 1.11, "magnetic_order": "none"}, "notes_on_the_results": {"notes": ["The valence bands are as high at a point near k = (0.33, 0.33, 0.25), to within 0.01 eV.", "The gap with spin–orbit coupling is HSE06's, less the 0.03 eV that the coupling takes from the gap in r²SCAN on this structure."]}, "run_times": {"this_property": ["HSE06 single point with band energies (18 atoms, 32 k-points, bands at 2 k-points): 36 s on 32 vCPUs (Intel Xeon).", "r²SCAN single point, 2 runs (18 atoms): 18 s (32 k-points) and 23 s (75 k-points) on 4 vCPUs (Intel Xeon).", "r²SCAN single point with band energies, 2 runs (18 atoms, 32 k-points): 9 s (bands at 27 k-points) and 10 s (bands at 24 k-points) on 16 vCPUs (Intel Xeon).", "r²SCAN+SOC single point with band energies (18 atoms, 32 k-points, with a search for the band edges over many further k-points): 7 s on 16 vCPUs (AMD EPYC).", "Together these used 29 vCPU-minutes.", "Of these, the runs added for a study of the band edges with spin–orbit coupling (methods run: r²SCAN, r²SCAN+SOC) used 9.7 vCPU-minutes.", "A calculation may also rest on runs that weren't added for it."]}}